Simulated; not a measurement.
{"formula": "La12In3Bi", "space_group": "P4/mmm", "property": "magnetic moments under pressure", "method": {"name": "r²SCAN, from cells of slightly less and more volume with the shape and atoms relaxed, at 0 K", "program": "dft", "known_error": "In our tests of r²SCAN on three strongly magnetic metals, the net moment's fall with pressure was within 12% of the measured one in two of them, but three times too small in YFe₂, and in 29 crystals whose d ln m/d ln V was 1 or more, another meta-GGA found no magnetic order in half, and typically differed by a factor of two in the rest."}, "notes": ["The values leave out spin–orbit coupling."], "caution": "The crystal's structure or ground state is in some doubt; see the notes after the results.", "values": {"log_moment_slope_with_log_volume": 8.3, "hydrostatic_bulk_modulus_GPa": 37.8}, "structure": {"cell": {"a": 5.086, "c": 20.286}, "sites": [["La", "1a", 0, 0, 0], ["La", "1b", 0, 0, 0.5], ["La", "2g", 0, 0, 0.2503], ["La", "4i", 0, 0.5, 0.1255], ["La", "4i", 0, 0.5, 0.3749], ["In", "1c", 0.5, 0.5, 0], ["In", "2h", 0.5, 0.5, 0.2497], ["Bi", "1d", 0.5, 0.5, 0.5]], "relaxed_in": "r²SCAN", "starting_structure": "a calculated one from the Alexandria database"}, "ground_state": {"method": "r²SCAN", "program": "dft", "energy_above_hull_meV_per_atom": 26, "magnetic_order": "ferromagnetic", "kind_of_order_is_decided_in_this_method": false}, "notes_on_the_results": {"notes": ["With 2% less and more volume (steps of 0.02 in ln V), and the shape and atoms relaxed, in the same magnetic order, the pressure changes by +0.79 and −0.72 GPa, which is a bulk modulus of 37.8 GPa. Each 1% of volume changes a by 0.34% and c by 0.32%.", "The integral of the spin density's size, which is 0.22 μB per atom, changes by −16.46% when squeezed and by +16.73% when stretched, so d ln m/d ln V is 8.30. The net moment changes by −0.506 and +0.492 μB per formula unit.", "The remaining notes are on the crystal's structure and ground state.", "The magnetic order is undecided, since the lowest states are too close to rank with confidence. DFT often gives a metal weak moments that the real one lacks, so this one's may not be real."]}, "run_times": {"this_property": ["r²SCAN relaxation in a fixed cell, 5 runs (16 atoms, 196 k-points, spin-polarised): from 78 s (2 steps) to 4.2 min (4 steps) on 16 vCPUs (AMD EPYC), summing to 12 min."]}}